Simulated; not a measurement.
{"formula": "Sc4Pt2AgGa", "space_group": "R-3m", "property": "optical response and colour of a metal", "method": {"name": "r²SCAN", "program": "dft", "known_error": "In our tests on 21 metals, its reflectance near 633 nm missed the measured one by 4 percentage points in the median, but by 19 to 28 in copper, TiN and AuAl₂, and in an earlier test by 38 in VN."}, "notes": ["The spectrum is that of independent particles, without local fields or spin–orbit coupling. The free electrons' damping isn't calculated, but taken as 0.1 eV. The transitions between bands are smeared by 0.1 eV, and their lifetimes, which would smooth peaks and dips, are left out.", "A reflectance is a flat surface's at normal incidence, and the colour is that of its mirror reflection in daylight. They and ε are means over polarisations. The film is free-standing and has that mean ε, and the sunlight is AM1.5G. The sphere is far smaller than the wavelength, and a value for a range is a mean over photon energy. The dip is the lowest clear local minimum from 390 to 750 nm, and its place is only rough.", "The lowest plasmon is taken as the first energy at which ε₁ rises through zero with an ε₂ under 2, or under 5 if that zero is sharp. The strongest peak of energy loss can lie far higher. Over 8 eV ε₁ often grazes zero, so the plasmon can be many eV wide, and another zero could have counted. Its energy hasn't been tested against measurement."], "structure": {"cell": {"a": 4.7, "c": 23.094}, "sites": [["Sc", "6c", 0, 0, 0.1253], ["Sc", "6c", 0, 0, 0.3756], ["Pt", "6c", 0, 0, 0.2491], ["Ag", "3a", 0, 0, 0], ["Ga", "3b", 0, 0, 0.5]], "relaxed_in": "r²SCAN", "starting_structure": "a calculated one from the Alexandria database"}, "values": {"unscreened_plasma_energy_of_free_electrons_eV": 4.32, "least_unscreened_plasma_energy_over_polarisations_eV": 4.11, "polarisation_of_plasmon_and_onset": "none, as they are those of the mean ε", "lowest_plasmon_eV": 12.9, "interband_onset_eV": null, "reflectance_percent": {"450 nm": 31, "550 nm": 31, "633 nm": 42, "650 nm": 45}, "permittivity_at_633_nm": {"ε1": -1.6, "ε2": 6.6}, "dip_in_reflectance": {"wavelength_nm": 490, "reflectance_percent": 30}, "interband_ε2": {"0.5 eV": 97, "0.75 eV": 41, "1 eV": 22, "1.25 eV": 12, "1.5 eV": 9.1, "2 eV": 6.3, "3 eV": 8.1, "5 eV": 11}, "plasmonic_quality_−ε1/ε2_at_633_nm": 0.24, "colour_CIELAB": {"L*": 64, "a*": 8, "b*": 2, "C*": 8}, "sunlight_absorbed_by_an_opaque_piece_percent": 44, "daylight_through_a_10_nm_film_percent": 52, "width_of_hyperbolic_range_eV": 0.0, "absorption_of_a_small_sphere_in_water_um2_per_um3": {"400 to 700 nm": 23, "700 to 1350 nm": 9.0}, "mean_interband_ε2_from_800_to_2500_nm": 31}, "ground_state": {"method": "r²SCAN", "program": "dft", "energy_above_hull_meV_per_atom": 33, "magnetic_order": "none"}, "notes_on_the_results": {"notes": ["The free electrons' plasma energy is 4.32 eV (4.4 across c and 4.1 along c). The mean ε₁ first rises through zero at 2.08 eV, but with an ε₂ of 6.4 that is too damped to count as a plasmon. The lowest zero that is sharp, or has little loss, is the plasmon at 12.90 eV.", "Up to 8 eV, the mean ε₂ of the transitions between bands has a local peak of 14 at 4.5 eV. It is already over 1 at 0.3 eV, the lowest energy that is looked at, so no onset is given. A clear window, in which it stays under 1 just above the plasmon, is looked for only where the plasmon lies under 5 eV.", "Between 0.5 and 5 eV, a small sphere of it in water absorbs with its most prominent peak at 1.92 eV, where its cross-section for each volume is 30 μm² per μm³ and ε is −2.4 + 6.4i for the polarisation that absorbs most. By 5 eV that cross-section has risen further, to 44. The sphere's plasmon needs ε₁ near −3.5 and a small ε₂.", "From 4.92 eV to 5.24 eV, ε₁ is negative for one polarisation and positive for another, and that is the widest of several such stretches. But to count as hyperbolic it has to be larger in size than ε₂ in both, and no such range is 0.05 eV wide. Within that stretch it comes nearest at 5.08 eV, where ε is 1.2 + 11i across c and −0.50 + 11i along c."]}, "run_times": {"this_property": ["r²SCAN single point with independent-particle optics (8 atoms, 500 k-points, 131 bands, k·p interpolation between the k-points): 72 s on 4 vCPUs (AMD EPYC)."]}}